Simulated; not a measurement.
{"formula": "FeSe3O9", "space_group": "Cc", "property": "orbital make-up of the electronic states", "method": {"name": "r²SCAN+U (U = 2.5 eV on Fe), with Löwdin's projections of the states", "program": "our DFT code", "known_error": "In our tests on eleven compounds of Cr to Ni, VASP's U, which acts on other orbitals than our DFT code's, gave the d states 1 to 9 points more of the valence edge, in one made the lowest empty state another band's, and moved the d states' centre up by up to 0.4 eV and the anion's p down by up to 0.6 in the five where those were compared, while another choice of orbitals often changes a share by 10 to 60% of itself."}, "notes": ["Our DFT code projects the states on free atoms' orbitals, made orthogonal by Löwdin's method, and our own script averages over energy, so counts and shares are approximate.", "A shell's centre is the mean energy of the middle 80% of its filled states, over all its element's atoms, and its marks are the means around their 10% and 90% points. Its count includes its share of the bonds, so a formally empty shell has one too.", "What a shell has below the lowest energy that is counted, as in the 2s bands of N, O and F, is left out, so its count can be short.", "Energies are from the valence-band top, and states are counted down to −12 eV. A shell may have gaps between its marks, so its centre is a mean and needn't be a level. Weight in a distant band can pull a mark far out, and the centre too.", "The U lowers the filled states of the shell that it acts on and raises the empty ones, so these figures depend on its size.", "The shares of the highest filled and the lowest empty state are means over any states that are degenerate with them. Those within 0.3 eV can differ, since a flatter band nearby can outweigh that state.", "The rest of the states lies in shells that aren't named, such as most elements' outer s, or in no orbital, as between the atoms. Most metals' empty p shells aren't projected on, so their neighbours' counts and shares take in part of that weight.", "These states are calculated without spin–orbit coupling, which would split Se 4p.", "The remaining notes are on the crystal's structure and ground state.", "In our tests on oxides, the gap in r²SCAN with a U missed measured ones by 0.5 eV on average, and was about as often too wide as too narrow.", "r²SCAN+U can choose the wrong magnetic order, or give one to a crystal that really has none."], "caution": "The crystal's structure or ground state is in some doubt; see the notes after the results.", "structure": {"cell": {"a": 14.088, "b": 6.277, "c": 10.263, "beta": 120.01}, "sites": [["Fe", "4a", 0, 0.2399, 0], ["Se", "4a", 0.107, 0.1056, 0.773], ["Se", "4a", 0.2435, 0.4863, 0.739], ["Se", "4a", 0.3907, 0.0489, 0.711], ["O", "4a", 0.0058, 0.1509, 0.8046], ["O", "4a", 0.0612, 0.0545, 0.5959], ["O", "4a", 0.1545, 0.3798, 0.7957], ["O", "4a", 0.1712, 0.3387, 0.1114], ["O", "4a", 0.2086, 0.0331, 0.3912], ["O", "4a", 0.273, 0.287, 0.6586], ["O", "4a", 0.3431, 0.4205, 0.3931], ["O", "4a", 0.4446, 0.0298, 0.8948], ["O", "4a", 0.4781, 0.1855, 0.684]], "relaxed_in": "r²SCAN+U (U = 2.5 eV on Fe)", "starting_structure": "a calculated one from the Alexandria database"}, "values": {"filled_shells": {"Fe 3d": {"electrons_per_atom": 6.1, "centre_eV": -3.28, "lower_mark_eV": -6.0, "upper_mark_eV": -0.3}, "Se 4p": {"electrons_per_atom": 1.6, "centre_eV": -6.62, "lower_mark_eV": -8.6, "upper_mark_eV": -3.5}, "O 2p": {"electrons_per_atom": 4.7, "centre_eV": -4.13, "lower_mark_eV": -7.6, "upper_mark_eV": -2.3}}, "shares_within_0.3_eV_of_the_valence_band_top_percent": {"Fe 3d": 89, "O 2p": 7, "Se 4p": 2, "the rest": 2}, "shares_within_0.3_eV_of_the_conduction_band_bottom_percent": {"O 2p": 39, "Se 4p": 39, "Fe 3d": 3, "the rest": 19}, "shares_of_the_highest_filled_state_percent": {"Fe 3d": 90, "O 2p": 7, "Se 4p": 1, "the rest": 2}, "shares_of_the_lowest_empty_state_percent": {"O 2p": 39, "Se 4p": 32, "Fe 3d": 1, "the rest": 28}}, "ground_state": {"method": "r²SCAN+U", "program": "our DFT code", "energy_above_hull_meV_per_atom": 125, "magnetic_order": "antiferromagnetic"}, "notes_on_the_results": {"notes": ["The remaining notes are on the crystal's structure and ground state.", "Another structure of this formula, one from the Materials Project in space group P2_1/c, lies 69 meV per atom below the crystal.", "The electrons with a U may settle in several states, and this is the lowest that a search found in this cell."]}, "run_times": {"this_property": ["Our DFT code, r²SCAN+U single point with density of states (26 atoms, 5×5×5 k-mesh, 11×11×11 k-mesh for the density of states, spin-polarised): 15 min on 16 vCPUs (AMD EPYC)."]}}